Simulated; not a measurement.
{"formula": "C18H14O", "space_group": "P-1", "property": "electric field gradients and quadrupole couplings", "method": {"name": "r²SCAN+rVV10", "program": "dft", "known_error": "In our tests on 74 crystals, 83 quadrupole couplings of various elements lay typically 10% from the measured ones, and within 25% four times in five, though small ones can be far off."}, "notes": ["The gradients are for atoms at rest. Vzz is the tensor's principal value of largest size. A coupling is the size of eQVzz/h, for the isotope's tabulated quadrupole moment Q (Stone, IAEA, INDC(NDS)-0833, 2021). A site's number counts its element's sites in the structure's order.", "Our tests had no ²H. Where water or a CH₃, NH₃ or NH₄ group turns, a measured coupling is an average, and can be far smaller."], "caution": "The crystal's structure or ground state is in some doubt; see the notes after the results.", "structure": {"cell": {"a": 8.592, "b": 9.142, "c": 9, "alpha": 66.95, "beta": 72.8, "gamma": 75.32}, "sites": [["C", "2i", 0.0045, 0.3052, 0.3859], ["C", "2i", 0.1502, 0.6592, 0.4952], ["C", "2i", 0.2026, 0.798, 0.348], ["C", "2i", 0.2078, 0.6878, 0.0819], ["C", "2i", 0.2065, 0.6453, 0.9527], ["C", "2i", 0.2098, 0.086, 0.7778], ["C", "2i", 0.2146, 0.1268, 0.9071], ["C", "2i", 0.2431, 0.5138, 0.517], ["C", "2i", 0.3513, 0.7328, 0.0896], ["C", "2i", 0.3482, 0.6457, 0.8226], ["C", "2i", 0.357, 0.7771, 0.2202], ["C", "2i", 0.348, 0.0941, 0.6431], ["C", "2i", 0.3574, 0.1764, 0.9099], ["C", "2i", 0.3647, 0.2174, 0.0413], ["C", "2i", 0.4876, 0.6902, 0.8245], ["C", "2i", 0.4945, 0.7353, 0.9563], ["C", "2i", 0.4883, 0.1398, 0.6417], ["C", "2i", 0.5009, 0.8194, 0.225], ["H", "2i", 0.0038, 0.7915, 0.6528], ["H", "2i", 0.0305, 0.4122, 0.278], ["H", "2i", 0.1092, 0.2609, 0.446], ["H", "2i", 0.0982, 0.688, 0.1801], ["H", "2i", 0.096, 0.6111, 0.949], ["H", "2i", 0.1012, 0.047, 0.7769], ["H", "2i", 0.1104, 0.1196, 1.012], ["H", "2i", 0.21, 0.4101, 0.625], ["H", "2i", 0.2589, 0.2099, 0.1446], ["H", "2i", 0.3554, 0.4957, 0.427], ["H", "2i", 0.3451, 0.6092, 0.7226], ["H", "2i", 0.3419, 0.0636, 0.5403], ["H", "2i", 0.4071, 0.854, 0.4626], ["H", "2i", 0.4031, 0.3089, 0.2746], ["O", "2i", 0.1221, 0.9326, 0.3296]], "relaxed_in": "r²SCAN+rVV10", "starting_structure": "a measured one from the Crystallography Open Database"}, "values": {"sites": {"C1": {"Vzz_1e21_V_per_m2": 0.85, "asymmetry": 0.46}, "C2": {"Vzz_1e21_V_per_m2": 3.02, "asymmetry": 0.55}, "C3": {"Vzz_1e21_V_per_m2": 4.82, "asymmetry": 0.14}, "C4": {"Vzz_1e21_V_per_m2": 2.61, "asymmetry": 0.36}, "C5": {"Vzz_1e21_V_per_m2": 2.86, "asymmetry": 0.27}, "C6": {"Vzz_1e21_V_per_m2": 3.01, "asymmetry": 0.2}, "C7": {"Vzz_1e21_V_per_m2": 2.98, "asymmetry": 0.32}, "C8": {"Vzz_1e21_V_per_m2": 3.88, "asymmetry": 0.21}, "C9": {"Vzz_1e21_V_per_m2": 2.59, "asymmetry": 0.1}, "C10": {"Vzz_1e21_V_per_m2": 2.82, "asymmetry": 0.25}, "C11": {"Vzz_1e21_V_per_m2": 1.83, "asymmetry": 0.56}, "C12": {"Vzz_1e21_V_per_m2": 2.96, "asymmetry": 0.21}, "C13": {"Vzz_1e21_V_per_m2": 2.83, "asymmetry": 0.23}, "C14": {"Vzz_1e21_V_per_m2": 2.82, "asymmetry": 0.16}, "C15": {"Vzz_1e21_V_per_m2": 2.82, "asymmetry": 0.37}, "C16": {"Vzz_1e21_V_per_m2": 2.8, "asymmetry": 0.24}, "C17": {"Vzz_1e21_V_per_m2": 2.57, "asymmetry": 0.38}, "C18": {"Vzz_1e21_V_per_m2": 2.63, "asymmetry": 0.1}, "H1": {"Vzz_1e21_V_per_m2": 2.73, "asymmetry": 0.04, "isotope": "2H", "quadrupole_coupling_size_MHz": 0.188, "highest_NQR_line_MHz": 0.143}, "H2": {"Vzz_1e21_V_per_m2": 2.82, "asymmetry": 0.03, "isotope": "2H", "quadrupole_coupling_size_MHz": 0.195, "highest_NQR_line_MHz": 0.148}, "H3": {"Vzz_1e21_V_per_m2": 2.79, "asymmetry": 0.04, "isotope": "2H", "quadrupole_coupling_size_MHz": 0.193, "highest_NQR_line_MHz": 0.147}, "H4": {"Vzz_1e21_V_per_m2": 2.87, "asymmetry": 0.08, "isotope": "2H", "quadrupole_coupling_size_MHz": 0.198, "highest_NQR_line_MHz": 0.153}, "H5": {"Vzz_1e21_V_per_m2": 2.9, "asymmetry": 0.06, "isotope": "2H", "quadrupole_coupling_size_MHz": 0.2, "highest_NQR_line_MHz": 0.153}, "H6": {"Vzz_1e21_V_per_m2": 2.84, "asymmetry": 0.06, "isotope": "2H", "quadrupole_coupling_size_MHz": 0.196, "highest_NQR_line_MHz": 0.15}, "H7": {"Vzz_1e21_V_per_m2": 2.85, "asymmetry": 0.07, "isotope": "2H", "quadrupole_coupling_size_MHz": 0.197, "highest_NQR_line_MHz": 0.151}, "H8": {"Vzz_1e21_V_per_m2": 2.84, "asymmetry": 0.03, "isotope": "2H", "quadrupole_coupling_size_MHz": 0.196, "highest_NQR_line_MHz": 0.149}, "H9": {"Vzz_1e21_V_per_m2": 2.86, "asymmetry": 0.08, "isotope": "2H", "quadrupole_coupling_size_MHz": 0.197, "highest_NQR_line_MHz": 0.152}, "H10": {"Vzz_1e21_V_per_m2": 2.87, "asymmetry": 0.03, "isotope": "2H", "quadrupole_coupling_size_MHz": 0.199, "highest_NQR_line_MHz": 0.151}, "H11": {"Vzz_1e21_V_per_m2": 2.87, "asymmetry": 0.07, "isotope": "2H", "quadrupole_coupling_size_MHz": 0.198, "highest_NQR_line_MHz": 0.152}, "H12": {"Vzz_1e21_V_per_m2": 2.89, "asymmetry": 0.05, "isotope": "2H", "quadrupole_coupling_size_MHz": 0.2, "highest_NQR_line_MHz": 0.152}, "H13": {"Vzz_1e21_V_per_m2": 2.87, "asymmetry": 0.08, "isotope": "2H", "quadrupole_coupling_size_MHz": 0.198, "highest_NQR_line_MHz": 0.153}, "H14": {"Vzz_1e21_V_per_m2": 2.88, "asymmetry": 0.07, "isotope": "2H", "quadrupole_coupling_size_MHz": 0.199, "highest_NQR_line_MHz": 0.153}, "O": {"Vzz_1e21_V_per_m2": -19.0, "asymmetry": 0.36, "Vzz_axis": "at 89° to its shortest bond (to C)", "isotope": "17O", "quadrupole_coupling_size_MHz": 11.7, "highest_NQR_line_MHz": 3.44}}}, "ground_state": {"method": "r²SCAN+rVV10", "program": "dft", "energy_above_hull_meV_per_atom": 183, "magnetic_order": "none"}, "notes_on_the_results": {"notes": ["By Löwdin's projections, O's p orbital along the axis of Vzz holds 1.86 electrons, and the two across it 1.42 each on average. These counts move charge from anions to cations, so they compare only between sites with like neighbours, and to about 0.03 electron. In our tests such counts followed large changes of a gradient, but not always those of about 10%.", "The remaining notes are on the crystal's structure and ground state.", "In our tests on crystals of molecules, so narrow a gap in r²SCAN+rVV10 was typically 25 to 40% narrower than HSE06's, which may itself be too narrow."]}, "run_times": {"this_property": ["r²SCAN+rVV10 single point with electric field gradients (66 atoms, 64 k-points): 46 s on 16 vCPUs (Intel Xeon).", "r²SCAN+rVV10 single point (66 atoms, 64 k-points): 21 s on 16 vCPUs (AMD EPYC).", "Together these used 18 vCPU-minutes."]}}